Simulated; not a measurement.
{"formula": "Tl9GdTe6", "space_group": "I4/m", "property": "electronic permittivity and Born charges", "method": {"name": "HSE06 perturbation theory, with the ions held, on the structure from r²SCAN+rVV10, in its magnetic order", "program": "dft", "known_error": "In our tests of HSE06 on 15 magnetic insulators, beside four in which it gave no value or didn't finish, the electronic permittivity was typically 6% from the measured one, and no crystal's mean error was much over 10%, except in two compounds of Eu, whose values were 20 and 51% too high."}, "notes": ["The indices and the reflectance, at normal incidence, hold well below the gap and above the vibrations, and the polarisability is by Clausius and Mossotti's relation. A single permittivity is a mean over directions, and the single index and the reflectance follow from the mean electronic permittivity. The principal indices are listed lowest first, and the birefringence is their spread.", "Tensors have x along a and y in the plane of a and b, and a Born tensor is that of the atom at its site's listed position, with a row for each direction of the field. An element's sites are numbered in the structure's order.", "The structure's stability wasn't tested in HSE06.", "The values leave out spin–orbit coupling.", "The remaining notes are on the crystal's structure and ground state.", "Without spin–orbit coupling, a narrow gap in r²SCAN+rVV10 of a compound of Sb, Te, Hg or Tl can be too wide as well as too narrow.", "With spin–orbit coupling a gap in r²SCAN+rVV10 is usually too narrow, so it needn't be nearer the real one than the gap without.", "r²SCAN+rVV10 can choose the wrong magnetic order, or give one to a crystal that really has none."], "caution": "Some of these results are doubtful; see the notes after them.", "values": {"electronic_permittivity": 15.4, "refractive_index": 3.92, "principal_refractive_indices": [3.868, 3.95, 3.95], "birefringence": 0.082, "reflectance_below_the_gap": 0.352, "electronic_polarisability_Å3_per_formula_unit": 103, "electronic_permittivity_tensor": [[15.6, 0, 0], [0, 15.6, 0], [0, 0, 15.0]], "born_charges_e": [{"site": "Tl1", "mean": 2.29, "tensor": [[2.26, -0.02, 0], [0.02, 2.26, 0], [0, 0, 2.35]]}, {"site": "Tl2", "mean": 2.43, "tensor": [[2.66, 0.3, -0.28], [0.29, 2.38, -0.25], [-0.23, -0.26, 2.25]]}, {"site": "Gd", "mean": 4.34, "tensor": [[4.08, 0.01, 0], [-0.01, 4.08, 0], [0, 0, 4.86]]}, {"site": "Te1", "mean": -4.43, "tensor": [[-4.32, -0.03, 0], [0.03, -4.32, 0], [0, 0, -4.66]]}, {"site": "Te2", "mean": -4.3, "tensor": [[-4.51, -0.34, 0], [-0.36, -4.43, 0], [0, 0, -3.97]]}]}, "structure": {"cell": {"a": 8.886, "c": 13.161}, "sites": [["Tl", "2a", 0, 0, 0], ["Tl", "16i", 0.1392, 0.3456, 0.1602], ["Gd", "2b", 0, 0, 0.5], ["Te", "4e", 0, 0, 0.264], ["Te", "8h", 0.1762, 0.6502, 0]], "relaxed_in": "r²SCAN+rVV10", "starting_structure": "a calculated one from the Materials Project"}, "ground_state": {"method": "r²SCAN+rVV10", "program": "dft", "energy_above_hull_meV_per_atom": 0, "magnetic_order": "ferromagnetic", "kind_of_order_is_decided_in_this_method": false}, "notes_on_the_results": {"notes": ["Those differ slightly, which adds to the error of any difference between the runs, and can by itself fail a check.", "The field's first k-mesh was too coarse, so HSE06's response is from a finer one.", "Where the gap without exact exchange is narrow or closed, as it is here, HSE06's electronic permittivity can be far off.", "The remaining notes are on the crystal's structure and ground state.", "The magnetic order is undecided, since the lowest states are too close to rank with confidence. The spins lie 8.9 Å or more apart and hardly couple, so they would be paramagnetic at all but the lowest temperatures."]}, "run_times": {"this_property": ["HSE06 single point (16 atoms, 16 k-points, spin-polarised): 44 s on 16 vCPUs (AMD EPYC).", "HSE06 DFPT permittivity and Born charges with their ground state (16 atoms, 16 k-points, spin-polarised): 32 min on 32 vCPUs (AMD EPYC).", "PBEsol single point, 2 runs (16 atoms, spin-polarised): 14 s (16 k-points) and 22 s (75 k-points) on 4 vCPUs (AMD EPYC).", "PBEsol single point with band energies, 4 runs (16 atoms, 75 k-points, spin-polarised): from 11 s (bands at 9 k-points) to 22 s (bands at 43 k-points) on 16 vCPUs (AMD EPYC), summing to 56 s.", "HSE06 DFPT permittivity and Born charges with their ground state (16 atoms, 4×4×4 k-mesh, further k-points of its own for the field's response, spin-polarised): 68 min on 32 vCPUs (AMD EPYC).", "Together these used 54 vCPU-hours."]}}